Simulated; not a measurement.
{"formula": "NiTiTaO6", "space_group": "P4_2nm", "property": "electric field gradients and quadrupole couplings", "method": {"name": "r²SCAN+U (U = 2.4 eV on Ni and 1.4 eV on Ti)", "program": "our DFT code", "known_error": "In our tests on 74 crystals, none a known magnet or with a U, 83 quadrupole couplings lay typically 10% from the measured ones, but small ones can be far off, and in four salts with nearly degenerate d orbitals Fe's Mössbauer splittings were mostly 1.6 to 3 times too large."}, "notes": ["The gradients are for atoms at rest. Vzz is the tensor's principal value of largest size. A coupling is the size of eQVzz/h, for the isotope's tabulated quadrupole moment Q (Stone, IAEA, INDC(NDS)-0833, 2021). A site's number counts its element's sites in the structure's order.", "Spin–orbit coupling is left out, which can move the gradients at and beside Ta. In our tests it moved some heavy elements' by next to nothing, and Bi's in Bi₂Se₃ by over half.", "The gradient at Ni is less sure than the known error says. In our repeats of gradients over 0.3 × 10²¹ V/m² that passed our other checks, our DFT code's and VASP's sizes differed by over a quarter at 17 of 48 sites of Ni and 12 of 44 of Ir, against 4% of all others.", "The gradients are those of the magnetic state, whose order, uneven filling of the orbitals or slight distortion can give a site a gradient or an asymmetry that the structure's symmetry forbids. Where it makes a site's atoms differ, the largest is given. An NQR line leaves out the hyperfine field of that order, which would split it.", "The remaining notes are on the crystal's structure and ground state.", "In our tests on oxides, the gap in r²SCAN with a U missed measured ones by 0.5 eV on average, and was about as often too wide as too narrow.", "r²SCAN+U can choose the wrong magnetic order, or give one to a crystal that really has none."], "caution": "The crystal's structure or ground state is in some doubt; see the notes after the results.", "structure": {"cell": {"a": 4.649, "c": 8.836}, "sites": [["Ni", "2a", 0, 0, 0], ["Ti", "2a", 0, 0, 0.3337], ["Ta", "2a", 0, 0, 0.665], ["O", "4c", 0.1916, 0.1916, 0.4976], ["O", "4c", 0.1923, 0.1923, 0.1641], ["O", "4c", 0.195, 0.195, 0.8359]], "relaxed_in": "r²SCAN+U (U = 2.4 eV on Ni and 1.4 eV on Ti)", "starting_structure": "a calculated one from the Alexandria database"}, "values": {"sites": {"Ni": {"Vzz_1e21_V_per_m2": -9.41, "asymmetry": 0.07, "isotope": "61Ni", "quadrupole_coupling_size_MHz": 36.8, "highest_NQR_line_MHz": 18.4}, "Ti": {"Vzz_1e21_V_per_m2": -3.64, "asymmetry": 0.78, "Vzz_axis": "along c", "isotope": "49Ti", "quadrupole_coupling_size_MHz": 21.8, "highest_NQR_line_MHz": 4.36}, "Ta": {"Vzz_1e21_V_per_m2": -26.0, "asymmetry": 0.34, "isotope": "181Ta", "quadrupole_coupling_size_MHz": 1994, "highest_NQR_line_MHz": 422}, "O1": {"Vzz_1e21_V_per_m2": 3.94, "asymmetry": 0.54, "isotope": "17O", "quadrupole_coupling_size_MHz": 2.44, "highest_NQR_line_MHz": 0.696}, "O2": {"Vzz_1e21_V_per_m2": 7.93, "asymmetry": 0.53, "isotope": "17O", "quadrupole_coupling_size_MHz": 4.91, "highest_NQR_line_MHz": 1.4}, "O3": {"Vzz_1e21_V_per_m2": 8.67, "asymmetry": 0.38, "isotope": "17O", "quadrupole_coupling_size_MHz": 5.37, "highest_NQR_line_MHz": 1.57}}}, "ground_state": {"method": "r²SCAN+U", "program": "our DFT code", "energy_above_hull_meV_per_atom": 75, "magnetic_order": "antiferromagnetic"}, "notes_on_the_results": {"notes": ["The remaining notes are on the crystal's structure and ground state.", "The electrons with a U may settle in several states, and this is the lowest that a search found in this cell."]}, "run_times": {"this_property": ["Our DFT code, r²SCAN+U single point with electric field gradients (36 atoms, 96 k-points, spin-polarised): 80 s on 16 vCPUs (AMD EPYC)."]}}